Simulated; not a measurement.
{"formula": "Fe2CoAl8", "space_group": "C2/m", "property": "altermagnetism and spin splitting", "method": {"name": "r²SCAN", "program": "dft", "known_error": "Its classing of a given order agreed with a second analysis for all 137 antiferromagnets in our tests, so it is as sure as the calculated order and structure."}, "notes": ["In the calculated order, spins are opposed in half of the Fe–Fe pairs at 3.10 Å and in all at 4.07 Å. The real crystal's pattern can be another.", "The remaining notes are on the crystal's structure and ground state.", "r²SCAN puts the magnetic metals Cr, Fe and Co too low in energy beside many of their compounds, so one that has been made can seem unstable, most of all where that element is among its competing phases.", "r²SCAN can give a metal moments that are too large, or that the real one lacks, and can choose the wrong order."], "caution": "The crystal's structure or ground state is in some doubt; see the notes after the results.", "structure": {"cell": {"a": 16.324, "b": 4.071, "c": 4.935, "beta": 106.57}, "sites": [["Fe", "4i", 0.3078, 0, 0.2054], ["Co", "2a", 0, 0, 0], ["Al", "4i", 0.0865, 0, 0.4756], ["Al", "4i", 0.1517, 0, 0.0218], ["Al", "4i", 0.2624, 0, 0.6711], ["Al", "4i", 0.4559, 0, 0.1814]], "relaxed_in": "r²SCAN", "starting_structure": "a calculated one from the Alexandria database"}, "values": {"is_altermagnet": false, "largest_spin_moment_within_a_sphere_μB": 1.3}, "ground_state": {"method": "r²SCAN", "program": "dft", "energy_above_hull_meV_per_atom": 102, "magnetic_order": "antiferromagnetic"}, "notes_on_the_results": {"notes": ["It isn't an altermagnet, since a translation takes one spin's atoms to the other's, which makes the two spins' bands the same at every k-point. None of the orders that were searched is one.", "The remaining notes are on the crystal's structure and ground state.", "In its magnetic order, a distortion strains the crystal by up to 0.5% and shifts atoms by up to 0.03 Å, which is averaged out in the structure that is given."]}}